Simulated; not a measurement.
{"formula": "Ba2Cu2ZrS5", "space_group": "C2/m", "property": "phonon spectrum", "method": {"name": "harmonic phonons by finite displacements in r²SCAN", "program": "The DFT code for the forces and phonopy 4.13 for the interpolation, with our own scripts for the force constants and sums", "known_error": "In our tests of r²SCAN on insulators without moments, the highest optical frequency at Γ, without any longitudinal shift, was typically 1.3% from the measured one (91 crystals) and the entropy at 298 K 1.2% (62), with nine in ten within about 6 and 4%, but one soft polar mode was 30% too low."}, "notes": ["The force constants are from frozen waves at 6 distinct wavevectors, on a superlattice that is at least 7 Å across.", "The LO–TO splitting is from Born charges and ε∞ found by perturbation theory with r²SCAN.", "The optical frequencies at Γ are without the shift of the longitudinal modes.", "On a superlattice under 10 Å across the displacements may be off by 5% or more, since it has few of the long waves on which they rest.", "The sums over the modes are given whether or not the crystal survives to each temperature, and leave out anharmonicity and thermal expansion.", "An instability between the calculated wavevectors could be missed, as could a weak one to a uniform strain.", "The Debye temperature is that of a Debye spectrum with the same mean frequency, and can lie far from the usual one, which rests on the sound waves.", "The dispersion's lines are in the reciprocal axes of the conventional cell, and run from Γ up to the wave that doubles the primitive cell. A point with * is interpolated, which is least sure for the lowest branches, and can make a real mode imaginary. At ζ = 0 the longitudinal modes have their shift for that direction. On a superlattice under 10 Å across, a low mode with * can be off by half or more, as one was in our test of HfVGe.", "Wavevectors q are in the reciprocal axes of the conventional cell.", "The remaining notes are on the crystal's structure and ground state.", "r²SCAN puts Cu's and Ag's filled d levels too high, so such a compound's gap is typically 0.6 to 1.1 eV too narrow, and can close."], "structure": {"cell": {"a": 13.687, "b": 3.954, "c": 9.175, "beta": 116}, "sites": [["Ba", "4i", 0.1784, 0, 0.701], ["Cu", "4i", 0.4496, 0, 0.7099], ["Zr", "2a", 0, 0, 0], ["S", "2d", 0, 0.5, 0.5], ["S", "4i", 0.1423, 0, 0.2995], ["S", "4i", 0.3906, 0, 0.0547]], "relaxed_in": "r²SCAN", "starting_structure": "a calculated one, made by putting other elements into a structure from the Materials Project or the Crystallography Open Database and relaxing it with the learned potential PET-OMat"}, "values": {"has_imaginary_modes": false, "highest_frequency_cm-1": 335, "optical_frequencies_at_gamma_cm-1": [50, 65, 70, 70, 73, 91, 99, 103, 109, 114, 123, 126, 150, 191, 204, 206, 218, 219, 244, 256, 264, 267, 271, 274, 287, 317, 332], "highest_longitudinal_frequency_at_gamma_cm-1": 334, "frequencies_at_zone_boundary_cm-1": {"q = (0, 0, 1/2)": [43, 44, 46, 48, 56, 72, 72, 78, 89, 97, 98, 104, 115, 121, 124, 152, 191, 201, 204, 228, 242, 249, 254, 269, 271, 274, 292, 306, 312, 335], "q = (1, 0, 0)": [46, 47, 48, 52, 58, 63, 70, 71, 88, 92, 100, 114, 128, 128, 129, 146, 190, 201, 208, 220, 234, 240, 250, 267, 271, 275, 295, 302, 318, 332], "q = (1, 0, 1/2)": [47, 48, 53, 59, 60, 65, 78, 78, 87, 98, 101, 105, 111, 124, 128, 150, 190, 201, 207, 228, 234, 251, 258, 271, 272, 274, 278, 297, 311, 333], "q = (1/2, 1/2, 1/2)": [54, 59, 65, 79, 85, 86, 91, 99, 103, 106, 108, 122, 129, 145, 166, 177, 211, 216, 218, 219, 229, 240, 242, 261, 262, 277, 296, 298, 311, 328], "q = (1/2, 1/2, 0)": [55, 56, 74, 77, 84, 92, 95, 96, 98, 104, 113, 117, 128, 144, 169, 180, 204, 207, 226, 232, 234, 236, 244, 260, 264, 276, 298, 300, 305, 329]}, "dispersion_cm-1": {"(ζ, 0, 0)": {"ζ = 0": [0, 0, 0, 50, 65, 70, 72, 73, 91, 103, 109, 113, 119, 123, 127, 150, 191, 204, 209, 218, 219, 256, 264, 267, 271, 274, 287, 306, 317, 332], "ζ = 1/2*": [27, 38, 52, 55, 56, 61, 70, 82, 82, 88, 104, 114, 125, 125, 131, 148, 191, 202, 209, 218, 227, 249, 257, 267, 271, 274, 291, 304, 318, 332], "ζ = 1": [46, 47, 48, 52, 58, 63, 70, 71, 88, 92, 100, 114, 128, 128, 129, 146, 190, 201, 208, 220, 234, 240, 250, 267, 271, 275, 295, 302, 318, 332]}, "(0, ζ, 0)": {"ζ = 0": [0, 0, 0, 64, 65, 70, 70, 74, 91, 99, 103, 109, 114, 126, 150, 176, 204, 206, 218, 219, 241, 244, 256, 264, 267, 271, 287, 289, 317, 332], "ζ = 1/2*": [53, 58, 75, 76, 85, 86, 95, 98, 101, 104, 110, 123, 125, 144, 169, 180, 204, 208, 225, 230, 232, 237, 244, 260, 264, 277, 299, 299, 305, 329], "ζ = 1": [46, 47, 48, 52, 58, 63, 70, 71, 88, 92, 100, 114, 128, 128, 129, 146, 190, 201, 208, 220, 234, 240, 250, 267, 271, 275, 295, 302, 318, 332]}, "(0, 0, ζ)": {"ζ = 0": [0, 0, 0, 50, 65, 70, 73, 80, 91, 100, 103, 109, 117, 123, 127, 150, 191, 204, 206, 218, 237, 256, 262, 267, 271, 274, 287, 301, 317, 334], "ζ = 1/4*": [24, 26, 45, 50, 61, 63, 76, 79, 90, 93, 104, 110, 115, 122, 124, 151, 191, 203, 204, 223, 239, 252, 258, 269, 271, 274, 289, 303, 315, 334], "ζ = 1/2": [43, 44, 46, 48, 56, 72, 72, 78, 89, 97, 98, 104, 115, 121, 124, 152, 191, 201, 204, 228, 242, 249, 254, 269, 271, 274, 292, 306, 312, 335]}}, "density_of_states": {"bin_width_cm-1": 20, "percent_of_modes": [0, 1, 8, 8, 13, 11, 4, 4, 2, 4, 7, 8, 7, 8, 7, 4, 3]}, "mean_frequency_cm-1": 172, "mean_frequency_by_element_cm-1": {"Ba": 86, "Cu": 121, "Zr": 138, "S": 234}, "debye_temperature_of_the_mean_frequency_K": 331, "widest_gap_cm-1": 10, "branch_groups": [{"branches": 29, "range_cm-1": [0, 318], "kinetic_energy_percent": {"S": 48, "Ba": 21, "Cu": 21, "Zr": 10}}, {"branches": 1, "range_cm-1": [328, 335], "kinetic_energy_percent": {"S": 94}}], "zero_point_energy_meV_per_atom": 32.0, "vibrational_free_energy_meV_per_atom": {"50 K": 31, "100 K": 27, "200 K": 7, "298 K": -23, "600 K": -160, "1000 K": -400}, "vibrational_entropy_J_per_K_mol_atoms": {"50 K": 4.3, "100 K": 12.3, "200 K": 25.3, "298 K": 34.3, "600 K": 51.1, "1000 K": 63.7}, "isochoric_heat_capacity_J_per_K_mol_atoms": {"50 K": 7.8, "100 K": 15.4, "200 K": 21.5, "298 K": 23.3, "600 K": 24.5, "1000 K": 24.8}, "isochoric_specific_heat_at_298_K_J_per_g_K": 0.356, "mean_on_site_force_constant_N_per_m": {"Ba": 73, "Cu": 68, "Zr": 126, "S": 112}, "rms_displacement_along_one_axis_at_298_K_Å": {"Ba": 0.106, "Cu": 0.114, "Zr": 0.094, "S": 0.092}, "rms_displacement_along_one_axis_at_0_K_Å": {"Ba": 0.041, "Cu": 0.051, "Zr": 0.041, "S": 0.051}, "rms_displacement_by_axis_at_298_K_Å": {"Ba": {"a": 0.105, "b": 0.088, "c": 0.128}, "Cu": {"a": 0.108, "b": 0.124, "c": 0.104}, "Zr": {"a": 0.099, "b": 0.097, "c": 0.092}, "S": {"a": 0.094, "b": 0.091, "c": 0.093}}}, "ground_state": {"method": "r²SCAN", "program": "dft", "energy_above_hull_meV_per_atom": 0, "magnetic_order": "none"}, "notes_on_the_results": {"notes": ["The zone's boundary is listed only where a wave doubles the cell. The softest mode there has 70% of its kinetic energy on Zr and 18% on S, and moves the atoms mostly along b. Zr moves furthest."]}, "run_times": {"this_property": ["r²SCAN single point, 90 runs: from 9 s (10 atoms, 288 k-points) to 58 s (20 atoms, 144 k-points) on 16 vCPUs (AMD EPYC), summing to 49 min.", "r²SCAN DFPT permittivity and Born charges with their ground state (10 atoms, 200 k-points, further k-points of its own for the field's response): 1.8 min on 16 vCPUs (AMD EPYC).", "phonopy, phonon spectrum and thermal properties from given force constants (10 atoms): 4 s on 4 vCPUs (AMD EPYC).", "phonopy, phonon density of states from given force constants (10 atoms): 2 s on 4 vCPUs (AMD EPYC).", "phonopy, phonon dispersion from given force constants (10 atoms): 3 s on 4 vCPUs (AMD EPYC).", "Together these used 13 vCPU-hours."]}}